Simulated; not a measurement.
{"formula": "Ba4YZn5", "space_group": "P4/mmm", "property": "electric field gradients and quadrupole couplings", "method": {"name": "r²SCAN", "program": "dft", "known_error": "In our tests on 74 crystals, 83 quadrupole couplings of various elements lay typically 10% from the measured ones, and within 25% four times in five, though small ones can be far off."}, "caution": "Some of these results are doubtful; see the notes after them.", "structure": {"cell": {"a": 3.938, "c": 20.022}, "sites": [["Ba", "2g", 0, 0, 0.1853], ["Ba", "2g", 0, 0, 0.3954], ["Y", "1a", 0, 0, 0], ["Zn", "1d", 0.5, 0.5, 0.5], ["Zn", "2h", 0.5, 0.5, 0.0696], ["Zn", "2h", 0.5, 0.5, 0.2922]], "relaxed_in": "r²SCAN", "starting_structure": "a guess, made by putting other elements into a known structure and scaling its cell"}, "values": {"sites": null}, "ground_state": {"method": "r²SCAN", "program": "dft", "energy_above_hull_meV_per_atom": 84, "magnetic_order": "none"}, "notes_on_the_results": {"notes": ["The gradients are for atoms at rest. Vzz is the tensor's principal value of largest size, in 10²¹ V/m², and η its asymmetry. C_Q is the size of eQVzz/h, for ⁶⁷Zn, which has spin 5/2 and Q = +122 mb (Stone, IAEA, INDC(NDS)-0833, 2021). A site's number counts its element's sites in the structure's order. None is given as a value, since a gradient at Zn didn't settle.", "The gradient at Zn1 didn't settle, since its Vzz of about −0.11 changes by 0.07 on a coarser mesh of k-points.", "At Zn2, Vzz = −0.50 along c (towards a neighbouring Zn) and η = 0, so ⁶⁷Zn has C_Q = 1.46 MHz and its highest NQR line at 0.439 MHz. A coarser mesh of k-points changes it by 6%.", "At Zn3, Vzz = +0.092 along c and η = 0, so ⁶⁷Zn has C_Q = 0.272 MHz and its highest NQR line at 0.081 MHz. A coarser mesh of k-points changes it by 28%.", "Vzz at other sites: Ba1 −2.75, Ba2 −3.69, Y +9.11.", "At another element's site that isn't called unsure, a coarser mesh of k-points may change the gradient by up to a quarter, or by 0.04 × 10²¹ V/m² where it is small.", "The remaining notes are on the crystal's structure and ground state.", "The crystal's relaxation moved far from the starting structure."]}, "run_times": {"this_property": ["r²SCAN single point with electric field gradients, 2 runs (10 atoms): 15 s (676 k-points) and 24 s (1,350 k-points) on 16 vCPUs (AMD EPYC)."]}}